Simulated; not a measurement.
{"formula": "Na2Ni2B12O21", "space_group": "C2/c", "property": "magnetic ground state among collinear orders", "method": {"name": "r²SCAN+U (U = 2.4 eV on Ni)", "program": "dft", "known_error": "On oxides and halides with a U in our tests, it told rightly whether a magnet has a net moment or is an antiferromagnet in 158 of 184, missed measured ordered moments by 0.3 μB on average, and gave an order to 10 of 11 that really have none. Its competing phases and elements may have used any of our builds. Put on one zero, their energies agreed within 0.13 meV per atom in nine of ten, but about one magnetic run in fifty ended in another state."}, "notes": ["The moments are spins alone, and a site's is that within a sphere whose radius is about 0.4 of its atom's shortest bond.", "In our tests on oxides of divalent Mn or Ni, the gap in r²SCAN with a U was mostly too narrow, by up to 1.8 eV."], "caution": "Some of these results are doubtful; see the notes after them.", "values": {"magnetic_order": "antiferromagnetic", "kind_of_order_is_decided_in_this_method": true, "net_moment_μB_per_formula_unit": 0.0, "site_moments_μB": {"Ni": [1.71, -1.71]}, "list_of_orders": [{"order": "spins opposed in none of the Ni–Ni pairs at 3.00 Å, all at 4.49 Å, all at 6.39 Å and half at 7.99 Å", "energy_meV_per_magnetic_atom": -1.7}, {"order": "spins opposed in none of the Ni–Ni pairs at 3.00 Å, all at 4.49 Å, none at 6.39 Å and half at 7.99 Å", "energy_meV_per_magnetic_atom": -1.7}, {"order": "spins opposed in all of the Ni–Ni pairs at 3.00 Å, none at 4.49 Å, none at 6.39 Å and all at 7.99 Å", "energy_meV_per_magnetic_atom": -1.4}, {"order": "the ground state's order (spins opposed in all of the Ni–Ni pairs at 3.00 Å, none at 4.49 Å, none at 6.39 Å and none at 7.99 Å)", "energy_meV_per_magnetic_atom": -1.4}, {"order": "parallel spins", "energy_meV_per_magnetic_atom": 0}]}, "structure": {"cell": {"a": 22.803, "b": 4.487, "c": 17.073, "beta": 123.91}, "sites": [["Na", "8f", 0.141, 0.049, 0.4906], ["Ni", "8f", 0.0475, 0.0061, 0.1057], ["B", "8f", 0.0142, 0.4576, 0.8273], ["B", "8f", 0.0552, 0.4907, 0.9927], ["B", "8f", 0.0879, 0.1495, 0.7981], ["B", "8f", 0.1652, 0.2466, 0.2944], ["B", "8f", 0.1604, 0.4717, 0.1557], ["B", "8f", 0.2461, 0.3707, 0.8184], ["O", "4e", 0, 0.3645, 0.25], ["O", "8f", 0.0266, 0.3609, 0.4069], ["O", "8f", 0.0387, 0.2072, 0.9959], ["O", "8f", 0.0485, 0.2377, 0.7054], ["O", "8f", 0.0771, 0.2673, 0.8622], ["O", "8f", 0.1034, 0.3569, 0.5753], ["O", "8f", 0.1323, 0.2672, 0.1985], ["O", "8f", 0.1435, 0.05, 0.3344], ["O", "8f", 0.1938, 0.2834, 0.1202], ["O", "8f", 0.2079, 0.3159, 0.7246], ["O", "8f", 0.2217, 0.4259, 0.3558]], "relaxed_in": "r²SCAN+U (U = 2.4 eV on Ni)", "starting_structure": "a measured one from the Crystallography Open Database"}, "ground_state": {"method": "r²SCAN+U", "program": "dft", "energy_above_hull_meV_per_atom": 0}, "notes_on_the_results": {"notes": ["By their coarse meshes of k-points, the list's energies can be several meV off.", "Spins are opposed in all of the Ni–Ni pairs at 3.00 Å. The spins form (001) layers 3.0 to 4.1 Å apart, two up and two down.", "This is the lowest state found from 14 collinear starts. The list's distances and energies, per Ni, are from rougher runs with fewer k-points, on the structure relaxed from parallel spins. With the full k-points, and relaxed only where that promised a gain, this state lies 1.4 meV per Ni below parallel spins. Relaxing this order promised next to no gain, so its structure is the one to which the parallel start relaxed. The order that is lowest in the list has no final run to set against this one, so the pattern of the opposed spins is in doubt. The list leaves out further states, from −1.4 up."]}}